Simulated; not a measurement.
{"formula": "HfTi2Sn", "space_group": "Cmcm", "property": "Bader charges", "method": {"name": "r²SCAN, with Bader's analysis of an all-electron density by linearised augmented plane waves (LAPW), on the structure that was relaxed by PAW", "program": "The DFT code, after a first analysis in the DFT code", "known_error": "LAPW is used since a first analysis by PAW showed a very flat density between the atoms. There a small change of the density can create, remove or multiply the electrons outside the atoms, and the DFT code warns that even a small error or strain can change an atom's charge by over 1 e. We give no figure for LAPW's own error, and these values are for one functional, one volume and one k-mesh, and for its default basis. A larger basis can still change or remove a faint maximum."}, "notes": ["A Bader charge is not an oxidation state: in a salt it's usually smaller, and in an alloy it also counts how the atoms share the space.", "Our own script averages the atoms' charges, and gives any maximum of the density on a bond between two like atoms of a non-metal or metalloid to those atoms.", "Electrons between the atoms, as in an electride, count as an atom's unless the density has a maximum there.", "The values leave out spin–orbit coupling."], "caution": "The crystal's structure or ground state is in some doubt; see the notes after the results.", "structure": {"cell": {"a": 3.967, "b": 19.963, "c": 3.99}, "sites": [["Hf", "4c", 0, 0.1971, 0.25], ["Ti", "4c", 0, 0.5513, 0.25], ["Ti", "4c", 0, 0.9484, 0.25], ["Sn", "4c", 0, 0.3428, 0.25]], "relaxed_in": "r²SCAN", "starting_structure": "a calculated one from the Alexandria database"}, "values": {"mean_charges_e": {"Hf": 1.22, "Ti": 0.46, "Sn": -1.94}, "mean_basin_volumes_Å3": {"Hf": 17.8, "Ti": 15.0, "Sn": 30.2}, "electrons_outside_the_atoms_per_formula_unit": 0.2}, "ground_state": {"method": "r²SCAN", "program": "dft", "energy_above_hull_meV_per_atom": 11, "magnetic_order": "antiferromagnetic", "kind_of_order_is_decided_in_this_method": false}, "notes_on_the_results": {"notes": ["The density has maxima away from the nuclei, whose 0.20 electrons per formula unit belong to no atom.", "Those maxima are faint: on the way to a nearby nucleus the density falls by at most 0.22%. The charges of a formula unit's atoms add up to the electrons outside the atoms, and so depend on them too.", "A run by PAW on the same build, with a cutoff of 700 eV, has 0.19 electrons per formula unit outside the atoms, and the same charges within 0.01 e.", "The LAPW run was spin-polarised, and its cell of 16 atoms ended with an absolute magnetisation of 3.23 μB, for the first analysis's 3.06.", "The remaining notes are on the crystal's structure and ground state.", "The magnetic order is undecided, since the lowest states are too close to rank with confidence. Only some starts reach its moments, and DFT often gives such a metal moments that the real one lacks, so this one's may not be real."]}, "run_times": {"this_property": ["r²SCAN single point with Bader charges (16 atoms, 280 k-points, spin-polarised): 91 s on 16 vCPUs (AMD EPYC).", "r²SCAN all-electron LAPW single point with Bader charges (16 atoms, 280 k-points, spin-polarised): 8.1 min on 16 vCPUs (Intel Xeon).", "r²SCAN single point with Bader charges (16 atoms, 280 k-points, spin-polarised, 700 eV cutoff): 2.1 min on 4 vCPUs (Intel Xeon).", "Together these used 2.7 vCPU-hours."]}}